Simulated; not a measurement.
{"formula": "Cs2KPuBr6", "space_group": "Fm-3m", "property": "magnetic ground state among collinear orders", "method": {"name": "r²SCAN+rVV10", "program": "dft", "known_error": "On compounds of Ce, Yb and the actinides in our tests, it told rightly whether a magnet has a net moment or is an antiferromagnet in 29 of 41, and gave moments to 30 of 43 that have no magnetic order."}, "notes": ["The moments are spins alone, and a site's is that within a sphere whose radius is about 0.4 of its atom's shortest bond.", "The values with spin–orbit coupling rest on a further run, with no atom moved and the spins started along c. All the others leave it out. A small change in an actinide's spin doesn't show that the coupling matters little.", "A partly filled 5f shell has several states in r²SCAN, and a calculation can end in one that is up to 0.1 eV per atom above the lowest, with another gap and another ranking of the magnetic orders.", "The moments on plutonium are the spins alone, without the orbital moment, which opposes the spin and is usually as large or larger. The real moments on plutonium, and their order, may be quite different, or they may vanish. With five 5f electrons plutonium's real moment is about 1 μB at most, and with six it is zero, so a larger spin here doesn't mean a larger real moment.", "r²SCAN puts the filled 5f levels of plutonium too high and the empty ones too low, so the real gap may be much wider than r²SCAN's, as it was by 1.5 to 2 eV in our tests of three dioxides.", "With spin–orbit coupling a gap in r²SCAN+rVV10 is usually too narrow, so it needn't be nearer the real one than the gap without."], "caution": "Some of these results are doubtful; see the notes after them.", "structure": {"cell": {"a": 11.784}, "sites": [["Cs", "8c", 0.25, 0.25, 0.25], ["K", "4a", 0, 0, 0], ["Pu", "4b", 0.5, 0.5, 0.5], ["Br", "24e", 0.2591, 0, 0]], "relaxed_in": "r²SCAN+rVV10", "starting_structure": "a guess, made by putting other elements into another crystal's structure, and relaxing or resizing it with learned potentials"}, "values": {"magnetic_order": "ferromagnetic", "kind_of_order_is_decided_in_this_method": false, "net_moment_μB_per_formula_unit": 5.0, "magnetisation_T": 0.14, "site_moments_μB": {"Pu": 4.77}, "with_spin_orbit": {"sizes_of_spin_moments_μB": {"Pu": 4.6}, "net_spin_moment_μB_per_formula_unit": 4.85}, "without_it_on_the_same_k_points": {"sizes_of_spin_moments_μB": {"Pu": 4.77}, "net_spin_moment_μB_per_formula_unit": 5.0}, "list_of_orders_from_another_structure_or_filling": [{"order": "parallel spins", "energy_meV_per_magnetic_atom": 0}, {"order": "spins opposed in half of the Pu–Pu pairs at 8.32 Å and half at 8.34 Å", "energy_meV_per_magnetic_atom": 0.1}, {"order": "spins opposed in all of the Pu–Pu pairs at 8.32 Å and half at 8.34 Å", "energy_meV_per_magnetic_atom": 0.6}, {"order": "spins opposed in none of the Pu–Pu pairs at 8.32 Å and all at 8.34 Å", "energy_meV_per_magnetic_atom": 448}]}, "ground_state": {"method": "r²SCAN+rVV10", "program": "dft", "energy_above_hull_meV_per_atom": 36}, "notes_on_the_results": {"notes": ["By their coarse meshes of k-points, the list's energies can be several meV off.", "The runs in the list of orders had another structure, spin state or filling of the orbitals than the ground state, so their energies don't measure the coupling of its spins.", "The magnetic order is undecided, since the lowest states are too close to rank with confidence. One of them has opposed spins and no net moment, and the values are for another.", "This is the lowest state found from 11 collinear starts. The list's distances and energies, per Pu, are from rougher runs with fewer k-points, on one structure close to the final one. With the two compared states relaxed and with the full k-points, the best other state lies 0.1 meV per Pu higher. In the list, the state at +448 is a metal.", "Parallel spins gain 581 meV per Pu on leaving the crystal's symmetry, under which the electrons share a degenerate level's orbitals equally. That comes from filling some of those orbitals rather than others, together with the distortion, and mostly from the filling if the atoms hardly move.", "Spin–orbit coupling, which the search of orders leaves out, splits an f shell's levels by itself, so the real crystal may gain nothing by distorting.", "A distortion to a lower symmetry strains the crystal by up to 0.3%, which is averaged out in the structure that is given."]}}